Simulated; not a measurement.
{"formula": "Li2In2SiSe6", "space_group": "Cc", "property": "relaxed structure and formation energy", "method": {"name": "r²SCAN+rVV10", "program": "dft", "known_error": "On compounds with a large volume per atom in our tests, it missed measured formation enthalpies by 0.06 eV per atom and volumes by 1.7% on average. Its competing phases and elements may have used any of our builds. Put on one zero, their energies agreed within 0.13 meV per atom in nine of ten, but about one magnetic run in fifty ended in another state."}, "notes": ["The hull is built from a list of measured and predicted phases of these elements, in the same method. Most of those were relaxed by a learned potential and then loosely by DFT, which in a few left the potential's cell as it was.", "A label such as Li1 counts that element's sites, in the structure's order.", "The formation energy is relative to bcc Li, fcc In, diamond Si and trigonal Se.", "Our list of phases has no other structure of this formula, so none was compared.", "The gap in r²SCAN+rVV10 is typically 20 to 30% too narrow, by our tests."], "structure": {"cell": {"a": 12.67, "b": 7.368, "c": 12.614, "beta": 109.92}, "sites": [["Li", "4a", 0, 0.1016, 0], ["Li", "4a", 0.2102, 0.3007, 0.6654], ["In", "4a", 0.0222, 0.4035, 0.3127], ["In", "4a", 0.3441, 0.0674, 0.0095], ["Si", "4a", 0.2749, 0.2328, 0.2516], ["Se", "4a", 0.0178, 0.2544, 0.4978], ["Se", "4a", 0.1979, 0.2638, 0.0627], ["Se", "4a", 0.2044, 0.0191, 0.8029], ["Se", "4a", 0.2305, 0.4795, 0.335], ["Se", "4a", 0.3959, 0.2364, 0.6222], ["Se", "4a", 0.4635, 0.2485, 0.3021]], "relaxed_in": "r²SCAN+rVV10", "before_relaxation": {"source": "a measured one from the Crystallography Open Database", "space_group": "Cc", "cell": {"a": 12.621, "b": 7.379, "c": 12.58, "beta": 109.7}, "sites": [["Li", "4a", 0, 0.099, 0], ["Li", "4a", 0.2094, 0.312, 0.6569], ["In", "4a", 0.0208, 0.4053, 0.3112], ["In", "4a", 0.3433, 0.0672, 0.0079], ["Si", "4a", 0.2745, 0.2318, 0.2524], ["Se", "4a", 0.0157, 0.2563, 0.4948], ["Se", "4a", 0.1995, 0.2632, 0.0634], ["Se", "4a", 0.2034, 0.0186, 0.8032], ["Se", "4a", 0.2287, 0.4793, 0.3331], ["Se", "4a", 0.3962, 0.2323, 0.6213], ["Se", "4a", 0.4631, 0.2473, 0.3029]]}}, "values": {"formation_energy_eV_per_atom": -0.894, "energy_above_hull_meV_per_atom": 0, "cohesive_energy_eV_per_atom": 3.58, "band_gap_eV": 1.95, "gap_is_direct": true, "least_direct_gap_eV": 1.95, "density_g_per_cm3": 4.47, "volume_Å3_per_atom": 25.16, "magnetic_order": "none", "dimensions_of_bonding": 3, "is_polar": true, "nearest_neighbours_Å": {"Si–Se": 2.25, "In–Se": 2.6, "Li–Se": 2.62}, "neighbours": {"Li1 and Li2": "4 Se at 2.62 to 2.72 Å [LiSe₄, with angles of 86 to 123°]", "In1 and In2": "4 Se at 2.60 to 2.64 Å [InSe₄, with angles of 92 to 118°]", "Si": "4 Se (1 at 2.25, 2 at 2.26 and 1 at 2.27 Å) [SiSe₄ tetrahedron, angles 104 to 117°]", "Se1 and Se5": "2 In at 2.60 to 2.61 Å and 2 Li at 2.63 to 2.65 Å", "Se2, Se3, Se4 and Se6": "1 Si at 2.25 to 2.27 Å, 1 In at 2.61 to 2.64 Å and 1 Li at 2.62 to 2.72 Å"}, "shortest_distances_of_other_pairs_Å": {"Li–Si": 3.61, "In–Si": 3.66, "In–In": 3.89, "Li–In": 3.98}, "lowest_mixture_of_other_formulas": [{"formula": "LiInSe2", "space_group": "I-42d", "share_of_atoms": 0.727, "formation_energy_eV_per_atom": -1.027, "structure_is_from": "the Materials Project"}, {"formula": "SiSe2", "space_group": "P2_1/c", "share_of_atoms": 0.273, "formation_energy_eV_per_atom": -0.504, "structure_is_by_analogy": true}], "energy_above_that_mixture_meV_per_atom": -10}, "measured": ["Measured at an unlisted temperature: a = 12.621 Å, b = 7.379 Å, c = 12.580 Å and β = 109.70° (Yin et al., Inorganic Chemistry, 2012; COD 4329225). The relaxed volume is 0.4% larger. In the measured cell, the relaxed fractional coordinates put every atom within 0.13 Å of its measured place.", "The measured optical gap is 2.54 eV, at an unstated temperature, taken here to be of the form with space group Cc (quoted by Zhou et al., Inorganic Chemistry Frontiers, 2022).", "Measured: density 4.489 g/cm³ (monoclinic, from X-ray cell).", "Measured: volume 25.07 Å³/atom (296 K, diffraction)."], "notes_on_the_results": {"notes": ["DFT reaches this structure both by itself and after a learned potential has taken the relaxation's first steps. No distortion of lower symmetry was looked for, except any that an order of spins or orbitals brings, so the crystal may be unstable against one.", "Through its 4 Se, each Li shares corners with 2 Li (Li–Se–Li 100 to 135°), 6 In and 2 Si. Through its 4 Se, each In shares corners with 6 Li, 2 In (In–Se–In 97°) and 2 Si. Through its 4 Se, Si shares corners with 4 Li and 4 In.", "The SiSe₂ in the mixture lies 15 meV per atom below a measured form, which is in space group Ibam (COD 2107125).", "The relaxed crystal is itself among the listed phases, one from the Materials Project, and the Materials Project or the COD lists a sample in its space group.", "No moments survive from a start with parallel spins.", "The band gap is direct, at Γ."]}, "run_times": {"relaxation_and_ground_state": ["The learned potential PET-MAD, first guess at the structure, which DFT may not use (22 atoms): 19 s on 4 vCPUs (AMD EPYC).", "r²SCAN+rVV10 single point, 3 runs (22 atoms): from 14 s (18 k-points, spin-polarised) to 44 s (75 k-points) on 16 vCPUs, summing to 93 s.", "r²SCAN+rVV10 relaxation, 2 runs (22 atoms): 15 s (18 k-points, 6 steps) and 28 s (15 k-points, 5 steps) on 16 vCPUs.", "r²SCAN+rVV10 single point with band energies, 2 runs (22 atoms, 24 k-points): 16 s (bands at 5 k-points) and 30 s (bands at 54 k-points) on 16 vCPUs.", "Together these used 50 vCPU-minutes."]}}